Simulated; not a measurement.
{"formula": "VPd6Al", "space_group": "P4/mmm", "property": "relaxed structure and formation energy", "method": {"name": "r²SCAN", "program": "dft", "known_error": "On magnetic metals in our tests, it missed measured formation enthalpies by 0.08 eV per atom and volumes by 2% on average. Its competing phases and elements may have used any of our builds. Put on one zero, their energies agreed within 0.13 meV per atom in nine of ten, but about one magnetic run in fifty ended in another state."}, "notes": ["A learned potential took the relaxation's first steps, and DFT finished it. No distortion of lower symmetry was looked for, except any that an order of spins or orbitals brings, so the crystal may be unstable against one.", "The hull is built from a list of measured and predicted phases of these elements, in the same method. Most of those were relaxed by a learned potential and then loosely by DFT, which in a few left the potential's cell as it was.", "In our tests the cohesive energies of 22 transition metals missed by 0.4 eV per atom on average, and a compound carries its elements' errors in proportion.", "The states at the Fermi level are averaged over about 0.1 eV.", "A label such as Pd1 counts that element's sites, in the structure's order.", "The formation energy is relative to bcc V, fcc Pd (ferromagnetic in r²SCAN, unlike the real metal; the moments lower that metal by about 10 meV per Pd atom) and fcc Al.", "Our list of phases has no other structure of this formula, so none was compared.", "r²SCAN can give a metal moments that are too large, or that the real one lacks, and can choose the wrong order."], "values": {"formation_energy_eV_per_atom": -0.465, "energy_above_hull_meV_per_atom": 2, "cohesive_energy_eV_per_atom": 4.57, "band_gap_eV": 0.0, "states_at_fermi_level_per_eV_per_atom": 0.58, "unenhanced_sommerfeld_coefficient_mJ_per_K2_per_mol_of_atoms": 1.38, "density_g_per_cm3": 10.26, "volume_Å3_per_atom": 14.49, "magnetic_order": "antiferromagnetic", "kind_of_order_is_decided_in_this_method": true, "net_moment_μB_per_formula_unit": 0.0, "dimensions_of_bonding": 3, "is_polar": false, "nearest_neighbours_Å": {"Pd–Al": 2.73, "Pd–Pd": 2.73, "V–Pd": 2.73}, "neighbours": {"V": "12 Pd at 2.73 Å [cuboctahedron]", "Pd1": "8 Pd at 2.73 Å and 4 V at 2.73 Å [cuboctahedron]", "Pd2": "4 Al at 2.73 Å and 8 Pd at 2.74 Å [cuboctahedron]", "Pd3": "2 V at 2.73 Å, 8 Pd (6 at 2.73 and 2 at 2.74 Å) and 2 Al at 2.74 Å [cuboctahedron]", "Al": "12 Pd (4 at 2.73 and 8 at 2.74 Å) [cuboctahedron]"}, "shortest_distances_of_other_pairs_Å": {"V–V": 3.87, "Al–Al": 3.87, "V–Al": 3.88}, "lowest_mixture_of_other_formulas": [{"formula": "Pd13Al5", "space_group": "C2/m", "share_of_atoms": 0.45, "formation_energy_eV_per_atom": -0.714, "structure_is_by_analogy": true}, {"formula": "VPd3", "space_group": "I4/mmm", "share_of_atoms": 0.4, "formation_energy_eV_per_atom": -0.278, "structure_is_from": "the Materials Project"}, {"formula": "VPd5", "space_group": "Cmmm", "share_of_atoms": 0.15, "formation_energy_eV_per_atom": -0.224, "structure_is_from": "Alexandria"}], "energy_above_that_mixture_meV_per_atom": 2}, "structure": {"cell": {"a": 3.866, "c": 7.754}, "sites": [["V", "1a", 0, 0, 0], ["Pd", "1c", 0.5, 0.5, 0], ["Pd", "1d", 0.5, 0.5, 0.5], ["Pd", "4i", 0, 0.5, 0.2488], ["Al", "1b", 0, 0, 0.5]], "relaxed_in": "r²SCAN", "before_relaxation": {"source": "a calculated one from the Alexandria database", "space_group": "P4/mmm", "cell": {"a": 3.9, "c": 7.786}, "sites": [["V", "1a", 0, 0, 0], ["Pd", "1c", 0.5, 0.5, 0], ["Pd", "1d", 0.5, 0.5, 0.5], ["Pd", "4i", 0, 0.5, 0.2463], ["Al", "1b", 0, 0, 0.5]]}}, "notes_on_the_results": {"notes": ["The relaxed crystal is itself among the listed phases, one from Alexandria."]}, "run_times": {"relaxation_and_ground_state": ["The learned potential PET-OMat, first guess at the structure, which DFT may not use (8 atoms): 8 s on 4 vCPUs (AMD EPYC).", "r²SCAN single point, 10 runs: from 8 s (8 atoms, 384 k-points, light settings) to 35 s (16 atoms, 192 k-points, spin-polarised, light settings) on 4 vCPUs (AMD EPYC), summing to 3.1 min.", "r²SCAN single point, 3 runs (16 atoms, spin-polarised): from 14 s (192 k-points, light settings) to 21 s (392 k-points) on 16 vCPUs (AMD EPYC), summing to 52 s.", "r²SCAN relaxation (8 atoms, 384 k-points, spin-polarised, 5 steps): 10 s on 16 vCPUs (AMD EPYC).", "r²SCAN single point (16 atoms, 392 k-points, spin-polarised): 74 s on 16 vCPUs (AMD EPYC).", "r²SCAN single point with band energies (16 atoms, 392 k-points, bands at 99 k-points, spin-polarised): 37 s on 16 vCPUs (AMD EPYC).", "Together these used 59 vCPU-minutes."]}}